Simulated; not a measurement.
{"formula": "TiAl12", "space_group": "Im-3", "property": "Bader charges", "method": {"name": "r²SCAN, with Bader's analysis of the density", "program": "our DFT code", "known_error": "In our tests on over 100 crystals, our DFT code's and VASP's mean charges of an element differed by 0.01 e in the median, and by about 0.3 e at most, in perchlorates, where our DFT code's match a calculation with all the electrons."}, "notes": ["A Bader charge is not an oxidation state: in a salt it's usually smaller, and in an alloy it also counts how the atoms share the space.", "Our own script averages the atoms' charges, and gives any maximum of the density on a bond between two like atoms of a non-metal or metalloid to those atoms.", "Electrons between the atoms, as in an electride, count as an atom's unless the density has a maximum there."], "values": {"mean_charges_e": {"Ti": 0.81, "Al": -0.07}, "mean_basin_volumes_Å3": {"Ti": 11.7, "Al": 17.3}}, "structure": {"cell": {"a": 7.599}, "sites": [["Ti", "2a", 0, 0, 0], ["Al", "24g", 0, 0.1876, 0.3077]], "relaxed_in": "r²SCAN", "starting_structure": "a calculated one, made by putting other elements into a structure from the Materials Project or the Crystallography Open Database and relaxing it with the learned potential PET-OMat"}, "ground_state": {"method": "r²SCAN", "program": "our DFT code", "energy_above_hull_meV_per_atom": 80, "magnetic_order": "none"}, "run_times": {"this_property": ["Our DFT code, r²SCAN single point with Bader charges (13 atoms, 8×8×8 k-mesh): 17 s on 4 vCPUs (AMD EPYC)."]}}